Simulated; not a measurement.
{"formula": "NiZnSb", "space_group": "F-43m", "property": "Bader charges", "method": {"name": "r²SCAN, with Bader's analysis of the density", "program": "our DFT code", "known_error": "In our tests on over 100 crystals, our DFT code's and VASP's mean charges of an element differed by 0.01 e in the median, and by about 0.3 e at most, in perchlorates, where our DFT code's match a calculation with all the electrons."}, "notes": ["A Bader charge is not an oxidation state: in a salt it's usually smaller, and in an alloy it also counts how the atoms share the space.", "Our own script averages the atoms' charges, and gives any maximum of the density on a bond between two like atoms of a non-metal or metalloid to those atoms.", "Electrons between the atoms, as in an electride, count as an atom's unless the density has a maximum there.", "The values leave out spin–orbit coupling."], "structure": {"cell": {"a": 5.882}, "sites": [["Ni", "4a", 0, 0, 0], ["Zn", "4c", 0.25, 0.25, 0.25], ["Sb", "4d", 0.75, 0.75, 0.75]], "relaxed_in": "r²SCAN", "starting_structure": "a calculated one from the Materials Project"}, "values": {"mean_charges_e": {"Ni": -0.41, "Zn": 0.41, "Sb": 0.01}, "mean_basin_volumes_Å3": {"Ni": 13.8, "Zn": 13.6, "Sb": 23.5}}, "ground_state": {"method": "r²SCAN", "program": "our DFT code", "energy_above_hull_meV_per_atom": 0, "magnetic_order": "none"}, "run_times": {"this_property": ["Our DFT code, r²SCAN single point with Bader charges (3 atoms, 16×16×16 k-mesh): 5 s on 4 vCPUs (AMD EPYC)."]}}